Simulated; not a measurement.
{"formula": "Na4UMo4O16", "space_group": "I4_1/a", "property": "refractive index and optical absorption", "method": {"name": "r²SCAN+U by independent particles, moved to HSE06's gap, without excitons, local fields, phonons or spin–orbit coupling", "program": "dft", "known_error": "We have no test on magnets, and in our tests on 54 other crystals with direct gaps over 1.2 eV, it missed the refractive index measured below the gap by 3% on average."}, "notes": ["In a magnet one shift for all transitions is crude, and those within an ion's own shell, which colour many such crystals, are missing. Its magnetic order, with its orbitals, has less symmetry than the given structure, and so adds to any difference between polarisations. Domains, or warmth, would average that part out. With uranium, spin–orbit coupling could lower the edge by anything from almost nothing to about 1.2 eV, and no value from this spectrum is corrected for that. If p, d or f levels of uranium form a band edge, spin–orbit coupling mixes them, which can brighten a weak or forbidden transition, though not one that parity forbids, and can shrink the spread between polarisations. r²SCAN+U misplaces the f levels of uranium, so the transitions from or to them are unreliable.", "Spin–orbit coupling, which is left out, splits a partly filled f shell, and may change the gap and this spectrum markedly.", "The onsets share the error of HSE06's gap. We have no test on such magnets, and in our tests on four magnetic dioxides of actinides HSE06 missed the measured gap by 0.3 eV on average.", "Coordinates of k are in the reciprocal axes of the conventional cell.", "The remaining notes are on the crystal's structure and ground state.", "The ground state's moments on uranium are the spins alone, without the orbital moments that spin–orbit coupling brings. The real moments on uranium, and their order, may be quite different, or they may vanish.", "In our tests on UO₂, CeO₂ and CeF₃, the gap in r²SCAN+U was about 1 to 3 eV too narrow (against the measured gaps in Chen and Kaltsoyannis, J. Phys. Chem. C 126, 11426, 2022; Lukens et al., Chemical Science, 2023; and Itoh et al., Journal of Luminescence, 2009).", "With spin–orbit coupling a gap in r²SCAN+U is usually too narrow, so it needn't be nearer the real one than the gap without.", "r²SCAN+U can choose the wrong magnetic order, or give one to a crystal that really has none."], "caution": "Some of these results are doubtful; see the notes after them.", "structure": {"origin_choice": 2, "cell": {"a": 11.353, "c": 11.748}, "sites": [["Na", "16f", 0.118, 0.0313, 0.3443], ["U", "4a", 0, 0.25, 0.125], ["Mo", "16f", 0.0909, 0.0683, 0.8678], ["O", "16f", 0.0407, 0.4065, 0.7971], ["O", "16f", 0.061, 0.3642, 0.2856], ["O", "16f", 0.0855, 0.4255, 0.0603], ["O", "16f", 0.179, 0.4569, 0.4793]], "relaxed_in": "r²SCAN+U (U = 1 eV on uranium and 2.7 eV on Mo)", "starting_structure": "a calculated one from the Materials Project"}, "values": {"refractive_index_at_long_wavelengths": 1.9, "electronic_permittivity": 3.59, "refractive_index_at_589_nm": 1.94, "refractive_index_at_589_nm_by_polarisation": {"across c": 1.94, "along c": 1.93}, "birefringence_at_long_wavelengths": 0.012, "birefringence_at_589_nm": 0.012, "abbe_number": 27, "onset_of_direct_absorption_at_1_per_μm_eV": 3.03, "onset_above_band_gap_eV": 0.01, "onset_of_direct_absorption_at_10_per_μm_eV": 5.7, "direct_absorption_at_589_nm_per_μm": 0, "efficiency_of_an_ideal_solar_cell_0.5_μm_thick_by_direct_absorption_percent": 1.7}, "ground_state": {"method": "r²SCAN+U", "program": "dft", "energy_above_hull_meV_per_atom": 0, "magnetic_order": "ferromagnetic", "kind_of_order_is_decided_in_this_method": false}, "notes_on_the_results": {"notes": ["Every transition is moved up by 1.34 eV, which makes the least direct gap 3.02 eV, as in HSE06. That is also its band gap.", "The transition across r²SCAN+U's least direct gap, at the zone-boundary point k = (0, 0, 1), is weak: its Kane energy 2|p|²/m is 0.01 eV, as a mean over polarisations (0.02 across c and 0.00 along c). Several states lie at each end, and the Kane energy is summed over those at one end. The first transition at that point whose mean Kane energy is 1 eV or more lies 2.97 eV higher.", "Some polarisation reaches 1 per μm at 3.02 eV, and each has done so by 3.21 eV. But they don't all reach it at once until 3.90 eV. By axis, it is first reached at 3.03 eV across c and 3.04 eV along c.", "Up to 10 eV, the mean ε₂, smoothed by 0.1 eV, has peaks of 0.38 at 4.2 eV, 6.3 at 6.4 eV and 5.4 at 9.5 eV.", "Sunlight (AM1.5G) offers 1.8 mA/cm² above the band gap of 3.02 eV, of which a film 500 nm thick on a mirror, with no reflection at its front, absorbs 0.7. With only the radiative loss of a perfect absorber with that gap, a film's efficiency would be 1.7%.", "The order of its spins splits polarisations that the given structure makes alike, so the spread of the onsets is unsure, and the birefringence may owe something to that order.", "The remaining notes are on the crystal's structure and ground state.", "The magnetic order is undecided, since the lowest states are too close to rank with confidence.", "An order of the f orbitals shifts atoms by up to 0.02 Å, which is averaged out in the structure that is given.", "The ground state's band edges weren't searched for again with spin–orbit coupling, so its gap with that may be too wide."]}, "run_times": {"this_property": ["HSE06 single point with band energies, 2 runs (50 atoms, 16 k-points, bands at 4 k-points, spin-polarised): 33 to 48 min each on 32 vCPUs (AMD EPYC).", "PBEsol+U single point, with its SCF unconverged (50 atoms, 4 k-points, spin-polarised): 5.2 min on 4 vCPUs (AMD EPYC).", "PBEsol+U single point (50 atoms, 4 k-points, spin-polarised): 6.9 min on 16 vCPUs (AMD EPYC).", "PBEsol+U single point (50 atoms, 4 k-points, spin-polarised): 56 s on 4 vCPUs (AMD EPYC).", "PBEsol+U search for the lowest filling of the orbitals (50 atoms, 4 k-points, spin-polarised, light settings): 5.2 min on 16 vCPUs (AMD EPYC).", "r²SCAN+U single point with independent-particle optics, 2 runs (50 atoms, 4×4×4 k-mesh, spin-polarised): 12 min (1 k-point for the optics, 136 empty bands) and 78 min (221 empty bands, k·p interpolation between the k-points) on 16 vCPUs (AMD EPYC).", "Together these used 71 vCPU-hours."]}}